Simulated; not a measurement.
{"formula": "Pd2Cu6Ge", "space_group": "C2/m", "property": "relaxed structure and formation energy", "method": {"name": "r²SCAN", "program": "dft", "known_error": "On alloys and other crystals with few anions or none in our tests, it missed measured formation enthalpies by 0.05 eV per atom and volumes by 1.5% on average. Its competing phases and elements may have used any of our builds. Put on one zero, their energies agreed within 0.13 meV per atom in nine of ten, but about one magnetic run in fifty ended in another state."}, "notes": ["A learned potential took the relaxation's first steps, and DFT finished it. No distortion of lower symmetry was looked for, except any that an order of spins or orbitals brings, so the crystal may be unstable against one.", "The hull is built from a list of measured and predicted phases of these elements, in the same method. Most of those were relaxed by a learned potential and then loosely by DFT, which in a few left the potential's cell as it was.", "In our tests the cohesive energies of 22 transition metals missed by 0.4 eV per atom on average, and a compound carries its elements' errors in proportion.", "The states at the Fermi level are averaged over about 0.1 eV.", "A label such as Cu1 counts that element's sites, in the structure's order.", "The formation energy is relative to fcc Pd (ferromagnetic in r²SCAN, unlike the real metal; the moments lower that metal by about 10 meV per Pd atom), fcc Cu and diamond Ge.", "Our list of phases has no other structure of this formula, so none was compared."], "values": {"formation_energy_eV_per_atom": -0.07, "energy_above_hull_meV_per_atom": 104, "cohesive_energy_eV_per_atom": 4.01, "band_gap_eV": 0.0, "states_at_fermi_level_per_eV_per_atom": 0.3, "unenhanced_sommerfeld_coefficient_mJ_per_K2_per_mol_of_atoms": 0.71, "density_g_per_cm3": 9.46, "volume_Å3_per_atom": 13.0, "magnetic_order": "none", "dimensions_of_bonding": 3, "is_polar": false, "nearest_neighbours_Å": {"Cu–Cu": 2.41, "Cu–Ge": 2.43, "Pd–Ge": 2.5}, "neighbours": {"Pd": "3 Ge (1 at 2.50 and 2 at 2.81 Å), 7 Cu at 2.66 to 2.80 Å and 3 Pd (1 at 2.71 and 2 at 2.89 Å)", "Cu1": "10 Cu at 2.46 to 2.56 Å and 1 Pd at 2.73 Å", "Cu2": "7 Cu at 2.41 to 2.56 Å, 1 Ge at 2.43 Å and 3 Pd (1 at 2.66, 1 at 2.72 and 1 at 2.80 Å)", "Ge": "4 Cu at 2.43 Å and 6 Pd (2 at 2.50 and 4 at 2.81 Å)"}, "lowest_mixture_of_other_formulas": [{"formula": "Cu", "share_of_atoms": 0.667}, {"formula": "Pd2Ge", "space_group": "P-62m", "share_of_atoms": 0.333, "formation_energy_eV_per_atom": -0.522, "structure_is_from": "the Materials Project"}], "energy_above_that_mixture_meV_per_atom": 104}, "structure": {"cell": {"a": 7.446, "b": 4.927, "c": 6.512, "beta": 101.67}, "sites": [["Pd", "4i", 0.3163, 0, 0.9262], ["Cu", "4i", 0.2492, 0, 0.4987], ["Cu", "8j", 0.0327, 0.2553, 0.6898], ["Ge", "2a", 0, 0, 0]], "relaxed_in": "r²SCAN", "before_relaxation": {"source": "a calculated one from the Alexandria database", "space_group": "C2/m", "cell": {"a": 7.552, "b": 4.983, "c": 6.602, "beta": 101.96}, "sites": [["Pd", "4i", 0.3161, 0, 0.926], ["Cu", "4i", 0.2491, 0, 0.4983], ["Cu", "8j", 0.0332, 0.2555, 0.6904], ["Ge", "2a", 0, 0, 0]]}}, "notes_on_the_results": {"notes": ["No lower state came from starting with parallel spins."]}, "run_times": {"relaxation_and_ground_state": ["The learned potential PET-MAD, first guess at the structure, which DFT may not use (9 atoms): 15 s on 4 vCPUs (AMD EPYC).", "r²SCAN single point, 2 runs (9 atoms): 20 s (75 k-points, spin-polarised) and 20 s (288 k-points, light settings) on 4 vCPUs (Intel Xeon).", "r²SCAN single point, 3 runs (9 atoms): from 6 s (288 k-points, spin-polarised, light settings) to 8 s (726 k-points) on 16 vCPUs (AMD EPYC), summing to 21 s.", "r²SCAN relaxation, 2 runs (9 atoms, 5 steps): 8 s (300 k-points) and 17 s (726 k-points) on 16 vCPUs (AMD EPYC).", "r²SCAN single point with band energies (9 atoms, 405 k-points, bands at 516 k-points): 22 s on 16 vCPUs (Intel Xeon).", "Together these used 22 vCPU-minutes."]}}